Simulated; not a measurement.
{"formula": "CuNiSbS3", "space_group": "P2_12_12_1", "property": "effective masses", "method": {"name": "r²SCAN without spin–orbit coupling or phonons, as the bare bands' conductivity masses, averaged over each edge's carriers at 300 K", "program": "The DFT code and BoltzTraP2 26.3.1", "known_error": "We have no test on the edges of a gap that may lie between d levels, whose masses depend strongly on the functional."}, "notes": ["A carrier's mass is the harmonic mean over directions.", "The distance to the next band is the least at one k-point, among the states within 0.1 eV of the edge.", "Spin–orbit coupling on its heavy atoms can change the masses markedly.", "Coordinates of k are in the reciprocal axes of the conventional cell.", "The remaining notes are on the crystal's structure and ground state.", "r²SCAN puts Cu's and Ag's filled d levels too high, so such a compound's gap is typically 0.6 to 1.1 eV too narrow, and can close."], "caution": "Some of these results are doubtful; see the notes after them.", "structure": {"cell": {"a": 4.907, "b": 7.44, "c": 12.326}, "sites": [["Cu", "4a", 0.0201, 0.1209, 0.4366], ["Ni", "4a", 0.0081, 0.6291, 0.7488], ["Sb", "4a", 0.0458, 0.1275, 0.1331], ["S", "4a", 0.2146, 0.1253, 0.9094], ["S", "4a", 0.223, 0.6296, 0.9075], ["S", "4a", 0.2191, 0.3768, 0.7045]], "relaxed_in": "r²SCAN", "starting_structure": "a calculated one from the Materials Project"}, "values": {"electron_mass_mₑ": 0.83, "electron_masses_by_direction_mₑ": {"along c": 0.71, "along a": 0.82, "along b": 1.0}, "electron_density_of_states_mass_mₑ": 1.2, "effective_density_of_conduction_states_at_300_K_per_cm3": 3.3e+19, "conduction_bottom_at": "near k = (0.36, 0, 0)", "distance_to_the_next_conduction_band_eV": 0.17, "hole_mass_mₑ": 1.0, "hole_masses_by_direction_mₑ": {"along a": 0.66, "along c": 1.1, "along b": 1.9}, "hole_density_of_states_mass_mₑ": 2.5, "effective_density_of_valence_states_at_300_K_per_cm3": 9.8e+19, "valence_top_at": "near k = (0.36, 0, 0)", "distance_to_the_next_valence_band_eV": 0.0}, "ground_state": {"method": "r²SCAN", "program": "dft", "energy_above_hull_meV_per_atom": 0, "magnetic_order": "none"}, "notes_on_the_results": {"notes": ["The gap of these bands, 0.50 eV, is well under HSE06's with spin–orbit coupling, 1.40, but HSE06 can overstate the gaps of such compounds, so either may be the nearer."]}, "run_times": {"this_property": ["r²SCAN single point with band energies, 6 runs (24 atoms, 60 k-points): from 28 s (bands at 32 k-points) to 2.6 min (bands at 195 k-points) on 16 vCPUs (AMD EPYC), summing to 9.2 min.", "r²SCAN single point with band energies (24 atoms, 60 k-points, bands at 2 k-points): 37 s on 4 vCPUs (AMD EPYC).", "BoltzTraP2, band interpolation and Boltzmann transport (24 atoms, 8 bands, 693 irreducible k-points): 16 s on 4 vCPUs (AMD EPYC).", "Together these used 2.5 vCPU-hours."]}}